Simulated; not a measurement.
{"material": "amorphous Ti₀.₇Al₀.₃O₁.₈₅ on 4H-SiC", "family": "amorphous insulators on GaN and silicon carbide", "design": {"channel": "4H-SiC", "host": "Ti", "guest": "Al", "share": 0.3, "nitrogen": 0}, "what": "one cell of amorphous Ti₀.₇Al₀.₃O₁.₈₅", "formula": "Al12Ti28O74", "method": "Quenched from the melt with the learned potential PET-MAD, which also gave the vibrations, and relaxed with its cell in r²SCAN (our DFT code). The gap with vibrations is from one snapshot, so its difference from the gap at rest is noisy. A gap is at Γ. It passes over one filled level for every 20 anions, and up to as many empty ones that are spread over fewer than ten atoms. The number of empty levels that are passed over is 4 in r²SCAN, 3 in HSE06, and in dielectric-dependent PBE0 3 at rest and 4 in the snapshot. So those four gaps may not all end on the same level. With 3 empty levels passed over in each, and the same filled ones, the gaps would be 3.73, 5.01, 6.02 and 5.76 eV. Our DFT code is version 0.2.0, and VASP is version 6.6.1, in our patched build r10. PET-MAD gives forces in two ways, as the gradient of its energy and by a quicker direct prediction, which needn't agree with it. This cell was quenched with the gradient, and the glasses in the method's own check against measurements with the direct forces. The optical permittivity is from r²SCAN in VASP.", "check_against_measurements": {"summary": "Barriers for holes were compared with 18 photoemission values from three groups, mostly of simple oxides on GaN. A change of insulator within one group's values was 0.63 eV off, against 1.03 eV for predicting no change, but among the metal oxides alone it was hardly better than predicting no change. Barriers for electrons failed the same check (1.6 eV off, no better than no change), and oxynitrides, the interface's own dipole and the other properties are unchecked.", "properties": {"barrier for holes": {"bar": "missed, with an error in a change of 0.63 eV, where 0.5 was allowed and predicting no change gives 1.03", "least_change_taken_as_resolved": "0.65 eV"}}, "failed": {"barrier for electrons": "an error in a change of 1.63 eV, against a bar of 0.50 and 1.60 for predicting no change"}}, "known_limit": "Against 12 measured cases on GaN and SiC, ten of this method's conduction edges were within about 0.8 eV, as often high as low. MgO's was about 3 eV too low, and that of an oxide of Al and Ti 1.5 eV too high. So a change in the barrier for electrons between insulators was no better than predicting none.", "caveats": ["By our own rule, a cell is partly crystallised if its cations' strongest Bragg peak is over half a perfect crystal's. Glassy ones have 0.15 to 0.4 of it, and some lie between.", "The hybrid's gaps of these glasses can miss those of real films by about 2 eV either way. Silica's is 9.9 eV against a measured 8.9 (Afanas'ev and Stesmans, 2000), and MgO's barriers on GaN are 2.3 eV for holes and 0.1 for electrons, against a measured 1.2 and 2.8 (Supardan and colleagues, 2019)."], "quench_ps": 13.8, "partly_crystallised": false, "density_g_cm3": 2.856, "optical_permittivity_zz": 3.649, "gap_ev": {"r2scan": 3.771, "hse06": 5.006, "dielectric_dependent_pbe0": 6.024, "dielectric_dependent_pbe0_with_vibrations": 5.781}, "cations": {"Al": {"anions_around": 4.25, "median_bond_angstrom": 1.777}, "Ti": {"anions_around": 4.857, "median_bond_angstrom": 1.863}}, "largest_force_left_ev_angstrom": 0.025, "structure_from_learned_potential": {"lattice_angstrom": [[11.935, 0.0, 0.0], [0.0, 11.935, 0.0], [0.0, 0.0, 11.935]], "sites_fractional": [["Ti", 0.9228, 0.7065, 0.0431], ["Al", 0.2624, 0.4767, 0.4095], ["Al", 0.5656, 0.5417, 0.0332], ["Al", 0.7638, 0.0973, 0.6956], ["Ti", 0.3636, 0.589, 0.8668], ["O", 0.4968, 0.6079, 0.9233], ["O", 0.4577, 0.1657, 0.3476], ["O", 0.7993, 0.042, 0.0378], ["Ti", 0.2109, 0.0415, 0.8421], ["O", 0.2401, 0.179, 0.9097], ["O", 0.5466, 0.3839, 0.0076], ["O", 0.4285, 0.1694, 0.0574], ["Ti", 0.607, 0.8446, 0.6224], ["O", 0.8854, 0.2558, 0.4188], ["O", 0.5768, 0.5166, 0.349], ["O", 0.6607, 0.9146, 0.1777], ["O", 0.9073, 0.7688, 0.1756], ["O", 0.7031, 0.213, 0.6165], ["O", 0.4752, 0.5349, 0.1567], ["Al", 0.8477, 0.494, 0.9732], ["O", 0.5489, 0.7053, 0.5832], ["Ti", 0.7661, 0.1825, 0.4717], ["Al", 0.6938, 0.4304, 0.3894], ["Ti", 0.6642, 0.8187, 0.0616], ["O", 0.6209, 0.1307, 0.1728], ["O", 0.1128, 0.6847, 0.5305], ["Ti", 0.8317, 0.1813, 0.9597], ["O", 0.1898, 0.5986, 0.3326], ["O", 0.5171, 0.9415, 0.3584], ["Al", 0.9424, 0.8719, 0.2701], ["O", 0.8256, 0.1427, 0.8181], ["Ti", 0.742, 0.8733, 0.8414], ["Ti", 0.156, 0.0096, 0.3128], ["O", 0.0207, 0.8922, 0.6286], ["O", 0.6551, 0.7488, 0.329], ["O", 0.6717, 0.2226, 0.979], ["O", 0.0077, 0.7904, 0.3771], ["Ti", 0.1275, 0.8424, 0.5194], ["O", 0.7896, 0.7776, 0.9823], ["Ti", 0.401, 0.034, 0.3566], ["O", 0.2089, 0.3556, 0.4888], ["Ti", 0.0538, 0.6478, 0.4004], ["O", 0.5904, 0.3143, 0.781], ["Ti", 0.6477, 0.3709, 0.6554], ["Ti", 0.8961, 0.4946, 0.5522], ["O", 0.6927, 0.8825, 0.5042], ["O", 0.9561, 0.5344, 0.4187], ["O", 0.3326, 0.4041, 0.3055], ["O", 0.9906, 0.4001, 0.6144], ["Ti", 0.8867, 0.3138, 0.2723], ["Ti", 0.3012, 0.101, 0.0792], ["O", 0.144, 0.8889, 0.8486], ["O", 0.3055, 0.0219, 0.2294], ["O", 0.3133, 0.0406, 0.7394], ["O", 0.4849, 0.9287, 0.6122], ["O", 0.164, 0.1568, 0.3406], ["Ti", 0.7575, 0.0556, 0.1786], ["O", 0.1944, 0.1958, 0.1241], ["O", 0.8216, 0.9505, 0.2988], ["O", 0.7531, 0.4422, 0.525], ["O", 0.7024, 0.7523, 0.7515], ["O", 0.226, 0.8581, 0.3673], ["O", 0.3536, 0.5612, 0.4843], ["O", 0.6891, 0.0888, 0.3775], ["O", 0.0449, 0.9705, 0.2266], ["O", 0.2385, 0.7785, 0.1433], ["O", 0.2621, 0.9756, 0.9883], ["O", 0.2766, 0.706, 0.92], ["Ti", 0.4567, 0.5818, 0.59], ["Ti", 0.7862, 0.6148, 0.7587], ["Ti", 0.4703, 0.4302, 0.2616], ["O", 0.3776, 0.5957, 0.716], ["O", 0.7244, 0.4726, 0.7491], ["O", 0.1119, 0.1882, 0.5725], ["O", 0.6173, 0.889, 0.9395], ["O", 0.534, 0.4454, 0.5943], ["O", 0.8899, 0.8957, 0.8278], ["Al", 0.0211, 0.9137, 0.7757], ["Ti", 0.2269, 0.3349, 0.8767], ["Ti", 0.6644, 0.3641, 0.9087], ["Ti", 0.0213, 0.0573, 0.5941], ["O", 0.6932, 0.9695, 0.7228], ["O", 0.8303, 0.3509, 0.9404], ["O", 0.7007, 0.5148, 0.9764], ["O", 0.8833, 0.5979, 0.869], ["O", 0.325, 0.4463, 0.9043], ["O", 0.0601, 0.7556, 0.9995], ["O", 0.0145, 0.3458, 0.199], ["O", 0.1131, 0.373, 0.9689], ["O", 0.7882, 0.4267, 0.279], ["O", 0.3175, 0.0774, 0.4951], ["Ti", 0.1977, 0.8121, 0.9854], ["Al", 0.3483, 0.9794, 0.6117], ["Al", 0.1187, 0.3342, 0.6113], ["Ti", 0.5576, 0.6585, 0.2628], ["O", 0.1907, 0.3469, 0.7343], ["O", 0.9782, 0.1832, 0.0064], ["O", 0.9182, 0.5608, 0.0795], ["O", 0.2494, 0.8722, 0.5928], ["O", 0.6544, 0.2889, 0.4079], ["O", 0.0835, 0.9942, 0.4628], ["O", 0.6087, 0.6798, 0.1137], ["Al", 0.2184, 0.1987, 0.4665], ["Al", 0.5951, 0.1949, 0.3063], ["O", 0.8305, 0.1944, 0.2005], ["O", 0.549, 0.3126, 0.213], ["Al", 0.5575, 0.2389, 0.0767], ["Ti", 0.0735, 0.2742, 0.0779], ["Ti", 0.6706, 0.9022, 0.3548], ["Ti", 0.2717, 0.7383, 0.2785], ["O", 0.8721, 0.6195, 0.6357], ["O", 0.0668, 0.0581, 0.7489], ["O", 0.8691, 0.086, 0.5834], ["O", 0.4223, 0.7184, 0.2883]]}, "structure_after_r2scan": {"lattice_angstrom": [[12.082, 0.166, -0.186], [0.166, 11.245, 0.156], [-0.186, 0.156, 12.198]], "sites_fractional": [["Ti", 0.9535, 0.6762, 0.0942], ["Al", 0.254, 0.4901, 0.4142], ["Al", 0.5583, 0.5329, 0.0292], ["Al", 0.7624, 0.1249, 0.6859], ["Ti", 0.3617, 0.5906, 0.8622], ["O", 0.499, 0.5961, 0.9085], ["O", 0.4794, 0.1577, 0.3898], ["O", 0.8106, 0.01, 0.0365], ["Ti", 0.2028, 0.0385, 0.8491], ["O", 0.2097, 0.1925, 0.8862], ["O", 0.5409, 0.3674, 0.0113], ["O", 0.4335, 0.1317, 0.0673], ["Ti", 0.6024, 0.8627, 0.603], ["O", 0.8939, 0.2344, 0.3869], ["O", 0.571, 0.5102, 0.3277], ["O", 0.6579, 0.9064, 0.1676], ["O", 0.9874, 0.7261, 0.2358], ["O", 0.7182, 0.2472, 0.601], ["O", 0.4622, 0.5338, 0.1444], ["Al", 0.8424, 0.4884, 0.9672], ["O", 0.529, 0.7268, 0.5834], ["Ti", 0.7781, 0.1845, 0.4612], ["Al", 0.7021, 0.4403, 0.3638], ["Ti", 0.6837, 0.8094, 0.0581], ["O", 0.6319, 0.1258, 0.1837], ["O", 0.1205, 0.6637, 0.5178], ["Ti", 0.8377, 0.1589, 0.9663], ["O", 0.1792, 0.5985, 0.3235], ["O", 0.5317, 0.9297, 0.3492], ["Al", 0.9621, 0.8714, 0.2883], ["O", 0.8081, 0.0953, 0.8231], ["Ti", 0.7393, 0.9181, 0.8128], ["Ti", 0.162, 0.0203, 0.3356], ["O", 0.0276, 0.8844, 0.6388], ["O", 0.6628, 0.7273, 0.3168], ["O", 0.668, 0.1948, 0.9831], ["O", 0.9934, 0.8109, 0.4198], ["Ti", 0.128, 0.8263, 0.5314], ["O", 0.8248, 0.7596, 0.0612], ["Ti", 0.4207, 0.0225, 0.4031], ["O", 0.1921, 0.376, 0.4962], ["Ti", 0.0375, 0.656, 0.3885], ["O", 0.6366, 0.3456, 0.7752], ["Ti", 0.6646, 0.4106, 0.6386], ["Ti", 0.8749, 0.529, 0.5603], ["O", 0.6993, 0.8614, 0.497], ["O", 0.9315, 0.5578, 0.4221], ["O", 0.3299, 0.4062, 0.3229], ["O", 0.9606, 0.4071, 0.6033], ["Ti", 0.8885, 0.3052, 0.247], ["Ti", 0.3127, 0.0689, 0.114], ["O", 0.1259, 0.8844, 0.8704], ["O", 0.3159, 0.0209, 0.2711], ["O", 0.3046, 0.0267, 0.7497], ["O", 0.4688, 0.9596, 0.5633], ["O", 0.1546, 0.1771, 0.3484], ["Ti", 0.7654, 0.0408, 0.1704], ["O", 0.2092, 0.1843, 0.1165], ["O", 0.828, 0.9323, 0.2806], ["O", 0.7426, 0.4676, 0.4982], ["O", 0.6936, 0.786, 0.7279], ["O", 0.2155, 0.8457, 0.3809], ["O", 0.3471, 0.5829, 0.4783], ["O", 0.7027, 0.0758, 0.3846], ["O", 0.0539, 0.9788, 0.244], ["O", 0.233, 0.7927, 0.1547], ["O", 0.2582, 0.9741, 0.9986], ["O", 0.2874, 0.7089, 0.9362], ["Ti", 0.4391, 0.5996, 0.5924], ["Ti", 0.8179, 0.67, 0.7473], ["Ti", 0.4547, 0.4255, 0.2557], ["O", 0.3592, 0.6076, 0.7137], ["O", 0.754, 0.5331, 0.6875], ["O", 0.1034, 0.2022, 0.5838], ["O", 0.6517, 0.8817, 0.9235], ["O", 0.5304, 0.4636, 0.5974], ["O", 0.8811, 0.8497, 0.8106], ["Al", 0.0128, 0.9018, 0.7806], ["Ti", 0.1996, 0.3551, 0.8685], ["Ti", 0.6637, 0.3462, 0.9206], ["Ti", 0.0225, 0.0588, 0.602], ["O", 0.6713, 0.0037, 0.6897], ["O", 0.8274, 0.3331, 0.9348], ["O", 0.6974, 0.4991, 0.9845], ["O", 0.8723, 0.5962, 0.8678], ["O", 0.3171, 0.4434, 0.9026], ["O", 0.0672, 0.7249, 0.0154], ["O", 0.0214, 0.3245, 0.1873], ["O", 0.0983, 0.3826, 0.9735], ["O", 0.7945, 0.4308, 0.258], ["O", 0.3, 0.0914, 0.5058], ["Ti", 0.1948, 0.8054, 0.0003], ["Al", 0.3341, 0.9843, 0.6165], ["Al", 0.0976, 0.3589, 0.61], ["Ti", 0.5485, 0.6586, 0.2451], ["O", 0.1562, 0.3956, 0.7331], ["O", 0.9851, 0.16, 0.9937], ["O", 0.9232, 0.5248, 0.0804], ["O", 0.255, 0.8587, 0.5992], ["O", 0.6702, 0.2905, 0.3855], ["O", 0.0912, 0.0013, 0.4788], ["O", 0.6016, 0.677, 0.0989], ["Al", 0.2025, 0.2135, 0.4769], ["Al", 0.5965, 0.183, 0.3121], ["O", 0.8341, 0.192, 0.1571], ["O", 0.5181, 0.2905, 0.2152], ["Al", 0.5526, 0.2199, 0.0817], ["Ti", 0.0799, 0.259, 0.0676], ["Ti", 0.677, 0.8848, 0.3481], ["Ti", 0.2665, 0.7358, 0.2868], ["O", 0.911, 0.6642, 0.6372], ["O", 0.055, 0.0564, 0.7561], ["O", 0.87, 0.0939, 0.5871], ["O", 0.4195, 0.7196, 0.2857]]}, "run_times": ["r²SCAN and HSE06 on the channel's crystal in our DFT code (8 atoms): 8 s on 16 vCPUs (Intel Xeon).", "melt and quench of the insulator on the channel with PET-MAD, 10 runs (277 atoms): 610 to 2,053 s each on 16 vCPUs (AMD EPYC, Intel Xeon).", "r²SCAN relaxation of the stack in our DFT code, 10 runs (373 atoms): 211 to 459 s each on 16 vCPUs (AMD EPYC, Intel Xeon).", "melt, quench and vibrations of the glass with PET-MAD, on its energy's gradient, 6 runs (114 atoms): 4,438 to 4,756 s each on 4 vCPUs (AMD EPYC).", "r²SCAN relaxation of the glass in our DFT code, 6 runs (114 atoms): 216 to 550 s each on 16 vCPUs (AMD EPYC, Intel Xeon).", "levels of the glass in our DFT code, once with HSE06 and twice with dielectric-dependent PBE0, 6 runs (114 atoms): 362 to 529 s each on 16 vCPUs (AMD EPYC, Intel Xeon)."]}